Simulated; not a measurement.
{"formula": "CsMnCr(CN)6", "space_group": "F-43m", "property": "effective masses", "method": {"name": "r²SCAN without spin–orbit coupling or phonons, as the bare bands' conductivity masses, averaged over each edge's carriers at 300 K", "program": "The DFT code and BoltzTraP2 26.3.1"}, "notes": ["The distance to the next band is the least at one k-point, among the states within 0.1 eV of the edge.", "A density-of-states mass is that of one band with both spins which would hold as many carriers.", "The moments are held in their order, which a real crystal may have lost at 300 K. Another order, even of nearly the same energy, can halve or double a heavy mass.", "The remaining notes are on the crystal's structure and ground state.", "r²SCAN can choose the wrong magnetic order, or give one to a crystal that really has none."], "caution": "Some of these results are doubtful; see the notes after them.", "structure": {"cell": {"a": 10.797}, "sites": [["Cs", "4a", 0, 0, 0], ["Mn", "4c", 0.25, 0.25, 0.25], ["Cr", "4d", 0.75, 0.75, 0.75], ["C", "24g", 0.5609, 0.25, 0.25], ["N", "24g", 0.0466, 0.25, 0.25]], "relaxed_in": "r²SCAN", "starting_structure": "a calculated one from the Materials Project"}, "values": {"electron_mass_mₑ": 11, "electron_density_of_states_mass_mₑ": 11, "effective_density_of_conduction_states_at_300_K_per_cm3": 8.6e+20, "conduction_bottom_at": "L", "distance_to_the_next_conduction_band_of_its_spin_eV": 0.0, "distance_to_the_conduction_bottom_of_the_other_spin_eV": 1.71, "hole_mass_mₑ": 11, "hole_density_of_states_mass_mₑ": 17, "effective_density_of_valence_states_at_300_K_per_cm3": 1.7e+21, "valence_top_at": "L", "distance_to_the_next_valence_band_of_its_spin_eV": 0.0, "distance_to_the_valence_top_of_the_other_spin_eV": 1.72}, "ground_state": {"method": "r²SCAN", "program": "dft", "energy_above_hull_meV_per_atom": 244, "magnetic_order": "ferrimagnetic"}, "notes_on_the_results": {"notes": ["Two bands of one spin meet at the valence top, to within 5 meV.", "The gap of these bands, 1.21 eV, is well under HSE06's, 3.14, but HSE06 can overstate the gaps of such compounds, so either may be the nearer.", "The remaining notes are on the crystal's structure and ground state.", "Without a U, the gap in r²SCAN of a compound with moments on an open d shell can be several times too narrow."], "on_the_method": {"known_error": "We have no test on magnets or on bands as narrow as its electrons' and holes', whose masses depend strongly on the functional, and whose real carriers often hop as small polarons."}}, "run_times": {"this_property": ["r²SCAN single point with band energies, 5 runs (15 atoms, 5×5×5 k-mesh, spin-polarised): from 10 s (bands at 16 k-points) to 44 s (bands at 320 k-points) on 16 vCPUs (AMD EPYC), summing to 2.1 min.", "r²SCAN single point with band energies (15 atoms, 5×5×5 k-mesh, bands at 1 k-point, spin-polarised): 18 s on 4 vCPUs (AMD EPYC).", "BoltzTraP2, band interpolation and Boltzmann transport (15 atoms, 5 bands, 101 irreducible k-points): 4 s on 4 vCPUs (AMD EPYC).", "Together these used 36 vCPU-minutes."]}}